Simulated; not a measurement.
{"formula": "Pb2NbO2(SeO3)2Cl", "space_group": "P2_1", "property": "relaxed structure and ground state", "method": {"name": "rVV10", "program": "VASP 6.6.1", "in_general": "The crystal is relaxed with density functional theory in VASP, a plane-wave PAW code, using rVV10, a nonlocal van der Waals functional, with spin. DFT starts from a learned potential's guess (PET-MAD or PET-OMat) where that lies near the starting structure, and from the starting structure too where the guess goes far. A few collinear magnetic orders are tried wherever a moment survives, and the relaxation keeps the starting symmetry unless such an order lowers it. All this is at 0 K, for perfectly ordered crystals, without zero-point energy, spin–orbit coupling or a Hubbard U. VASP gives the energies, forces and stresses, and our own optimiser moves the atoms and the cell, with the stress corrected for the finite cutoff.", "caveats": ["Spin–orbit coupling, which is left out, may narrow this gap. In our tests on 186 insulators with lead, pooled over methods from PBE and r²SCAN to hybrids and G₀W₀, it took 0.3 eV off the gap in the median, and up to 1.4."]}, "values": {"volume_Å3_per_atom": 16.83, "density_g_per_cm3": 5.84, "formation_energy_eV_per_atom": -1.581, "band_gap_eV": 2.33, "least_direct_gap_eV": 2.4, "magnetic_order": "none"}, "structure": {"cell": {"a": 8.534, "b": 5.486, "c": 10.797, "beta": 111.26}, "sites": [["Pb", "2a", 0.1843, 0, 0.199], ["Pb", "2a", 0.3, 0.4651, 0.5213], ["Nb", "2a", 0.3407, 0.4716, 0.9354], ["Se", "2a", 0.1198, 0.9685, 0.7988], ["Se", "2a", 0.4895, 0.4553, 0.2742], ["Cl", "2a", 0.1302, 0.9455, 0.4596], ["O", "2a", 0.0899, 0.4122, 0.2688], ["O", "2a", 0.118, 0.2489, 0.8815], ["O", "2a", 0.1756, 0.7609, 0.9373], ["O", "2a", 0.3188, 0.3843, 0.1283], ["O", "2a", 0.3257, 0.5465, 0.7686], ["O", "2a", 0.4233, 0.7186, 0.331], ["O", "2a", 0.4421, 0.2368, 0.3755], ["O", "2a", 0.4654, 0.1606, 0.9559]], "relaxed_in": "rVV10", "starting_structure": "a measured one from the Crystallography Open Database", "before_relaxation": {"space_group": "P2_1", "cell": {"a": 8.511, "b": 5.415, "c": 10.73, "beta": 111.75}, "sites": [["Pb", "2a", 0.1832, 0, 0.1984], ["Pb", "2a", 0.3039, 0.458, 0.5168], ["Nb", "2a", 0.341, 0.4547, 0.9334], ["Se", "2a", 0.1165, 0.9561, 0.7982], ["Se", "2a", 0.4852, 0.449, 0.2735], ["Cl", "2a", 0.1339, 0.9346, 0.4528], ["O", "2a", 0.0914, 0.4043, 0.267], ["O", "2a", 0.1236, 0.2253, 0.8846], ["O", "2a", 0.174, 0.7423, 0.9293], ["O", "2a", 0.3194, 0.3875, 0.1291], ["O", "2a", 0.3281, 0.5164, 0.7678], ["O", "2a", 0.4209, 0.701, 0.3358], ["O", "2a", 0.44, 0.2256, 0.3682], ["O", "2a", 0.4679, 0.1475, 0.9633]]}}, "measured": ["Measured at an unlisted temperature: a = 8.511 Å, b = 5.415 Å, c = 10.730 Å and β = 111.75° (Cao et al., Chemical Communications, 2013; COD 7109946). The relaxed volume is 2.6% larger. In the measured cell, the relaxed fractional coordinates put every atom within 0.10 Å of its measured place."], "notes_on_the_results": {"notes": ["Relaxed Pb₂NbO₂(SeO₃)₂Cl: space group P2_1, 28 atoms in the primitive cell, 16.83 Å³ per atom, 5.84 g/cm³", "Neighbours: Pb1 has 5 O at 2.54 to 2.77 Å and 1 Cl at 3.03 Å [1 more O at 3.09 Å]. Pb2 has 6 O at 2.55 to 2.97 Å and 2 Cl at 2.96 and 3.16 Å [1 more Cl at 3.75 Å]. Nb has 6 O at 1.81 to 2.21 Å [NbO₆ octahedron, uneven bonds, angles 76 to 103°]. Se1 and Se2 have 3 O at 1.70 to 1.80 Å [SeO₃ trigonal pyramid]. Cl has 3 Pb (1 at 2.96, 1 at 3.03 and 1 at 3.16 Å). O1 has 1 Se at 1.70 Å and 2 Pb at 2.60 and 2.68 Å. O2 and O4 have 1 Se at 1.76 to 1.78 Å, 1 Nb at 2.15 to 2.21 Å (Se–O–Nb 117 to 118°) and 1 Pb at 2.64 to 2.77 Å. O3 has 1 Se at 1.80 Å and 1 Nb at 2.13 Å (Se–O–Nb 116°). O5 has 1 Nb at 1.81 Å and 1 Pb at 2.64 Å (Nb–O–Pb 157°). O6 and O7 have 1 Se at 1.74 to 1.77 Å and 3 Pb at 2.54 to 2.97 Å. O8 has 2 Nb at 1.94 and 1.98 Å (146° apart). The shortest Pb–Se distance is 3.49 Å and Nb–Nb 3.76 Å.", "Formation energy: −1.581 eV per atom, from fcc Pb (space group Fm-3m), bcc Nb (space group Im-3m), trigonal Se (space group P3_121), Cl₂ molecules and O₂ molecules.", "Magnetism: no moments survive from a start with parallel spins.", "Band gap (rVV10): 2.33 eV, indirect, from a point near k = (0, 0.33, 0.5) to Γ. The least direct gap is 2.40 eV, at the zone-boundary point k = (0, 0, 0.5). Spin–orbit coupling, which is left out, may narrow this gap. In our tests on 186 insulators with lead, pooled over methods from PBE and r²SCAN to hybrids and G₀W₀, it took 0.3 eV off the gap in the median, and up to 1.4. Here k is in the reciprocal axes of the conventional cell."]}, "run_times": {"this_calculation": ["The learned potential PET-MAD, first guess at the structure, which DFT may not use (28 atoms): 14 s on 4 vCPUs (AMD EPYC).", "VASP, rVV10 single point (28 atoms, 12 k-points, spin-polarised, light settings): 1.8 min on 32 vCPUs (AMD EPYC).", "The learned potential PET-OMat, finite-difference Hessian to precondition DFT's relaxation, 2 runs (28 atoms): 12 to 15 s each on 4 vCPUs (AMD EPYC).", "VASP, rVV10 relaxation, 2 runs (28 atoms): 13 min (12 k-points, 9 steps) and 17 min (50 k-points, 3 steps) on 32 vCPUs (Intel Xeon).", "VASP, rVV10 single point with band energies (28 atoms, 24 k-points, bands at 77 k-points): 11 min on 32 vCPUs (AMD EPYC).", "Together these used 23 vCPU-hours."]}}